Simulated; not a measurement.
{"formula": "RbMgAuTe2", "space_group": "Cmme", "property": "refractive index and optical absorption", "method": {"name": "r²SCAN+rVV10 by independent particles, moved to HSE06's gap, without excitons, local fields, phonons or spin–orbit coupling", "program": "dft", "known_error": "In our tests on 54 crystals with direct gaps over 1.2 eV, it missed the refractive index measured below the gap by 3% on average, while Abbe numbers were about a quarter too high, and absorption near the edge was often only half the measured."}, "notes": ["If p, d or f levels of Au and Te form a band edge, spin–orbit coupling mixes them, which can brighten a weak or forbidden transition, though not one that parity forbids, and can shrink the spread between polarisations.", "The onsets share the error of HSE06's gap. In our tests on 150 semiconductors to which it gave 1 to 4 eV, HSE06 missed the measured gap by 0.3 eV on average, and was up to about 1 eV too narrow in ionic ones.", "The remaining notes are on the crystal's structure and ground state.", "The gap in r²SCAN+rVV10 is typically 20 to 30% too narrow, by our tests.", "With spin–orbit coupling a gap in r²SCAN+rVV10 is usually too narrow, so it needn't be nearer the real one than the gap without."], "caution": "Some of these results are doubtful; see the notes after them.", "values": {"refractive_index_at_long_wavelengths": 2.4, "electronic_permittivity": 5.76, "refractive_index_at_589_nm": 2.58, "refractive_index_at_589_nm_by_polarisation": {"along a": 2.5, "along b": 2.62, "along c": 2.63}, "birefringence_at_long_wavelengths": 0.123, "birefringence_at_589_nm": 0.125, "abbe_number": 9.6, "onset_of_direct_absorption_at_1_per_μm_eV": 3.04, "onset_above_band_gap_eV": 0.26, "onset_of_direct_absorption_at_10_per_μm_eV": 3.53, "direct_absorption_at_589_nm_per_μm": 0, "efficiency_of_an_ideal_solar_cell_0.5_μm_thick_by_direct_absorption_percent": 3.8}, "structure": {"cell": {"a": 6.714, "b": 15.192, "c": 6.534}, "sites": [["Rb", "4g", 0, 0.25, 0.2798], ["Mg", "4a", 0.25, 0, 0], ["Au", "4d", 0, 0, 0.5], ["Te", "8m", 0, 0.1178, 0.7859]], "relaxed_in": "r²SCAN+rVV10", "starting_structure": "a calculated one from the Alexandria database"}, "ground_state": {"method": "r²SCAN+rVV10", "program": "dft", "energy_above_hull_meV_per_atom": 21, "magnetic_order": "none"}, "notes_on_the_results": {"notes": ["Every transition is moved up by 0.44 eV, which makes the least direct gap 2.95 eV, as in HSE06. The band gap in HSE06 is 2.77 eV, and without phonons nothing is absorbed between the two.", "The transition across r²SCAN+rVV10's least direct gap, at Γ, is forbidden or nearly so: its Kane energy 2|p|²/m is under 0.01 eV. The first transition at that point whose mean Kane energy is 1 eV or more lies 0.67 eV higher.", "Some polarisation reaches 1 per μm at 3.01 eV, and at 3.15 eV all of them do, a spread of 0.14 eV. By axis, it is first reached at 3.01 eV along a, 3.15 eV along b and 3.06 eV along c.", "Up to 10 eV, the mean ε₂, smoothed by 0.1 eV, has a peak of 11 at 5.0 eV.", "Sunlight (AM1.5G) offers 3.3 mA/cm² above the band gap of 2.77 eV, of which a film 500 nm thick on a mirror, with no reflection at its front, absorbs 1.7 by direct transitions. With only the radiative loss of a perfect absorber with that gap, a film's efficiency would be 3.8%.", "Spin–orbit coupling, which is left out, narrows the least direct gap by 0.14 eV, and may move the onsets by as much."]}, "run_times": {"this_property": ["HSE06 single point with band energies (10 atoms, 36 k-points, bands at 5 k-points): 28 s on 16 vCPUs (Intel Xeon).", "r²SCAN+rVV10 single point with independent-particle optics (10 atoms, 75 k-points, 128 bands, k·p interpolation between the k-points): 84 s on 4 vCPUs (Intel Xeon).", "r²SCAN+rVV10 single point with independent-particle optics (10 atoms, 75 k-points, 1 k-point for the optics, 24 empty bands): 49 s on 4 vCPUs (Intel Xeon).", "Together these used 16 vCPU-minutes."]}}